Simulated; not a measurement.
{"material": "amorphous Si₁₉In₁₄As₇Se₆₀", "nominal_atomic_percent": {"As": 7.0, "In": 14.0, "Se": 60.0, "Si": 19.0}, "how_its_cells_were_made": "A learned potential (a NEP) cooled 6 melts of about 100 atoms (starting temperature 1200 K) at 0.7 K/ps, under 0.3 GPa, and another, PET-MAD, annealed them. VASP, in r²SCAN+rVV10 without spin, then relaxed each glass's atoms and volume at 0 K. The melts were cooled under a load, which was chosen to bring six trial glasses near their measured densities. So fast a quench leaves more disorder than a real glass has, and the composition may really crystallise or unmix.", "cell": "Number 2 of 6. One cell's values scatter about the glass's.", "atoms_in_the_cell": {"As": 7, "In": 15, "Se": 61, "Si": 19}, "structure": {"method": "A learned potential's quench, last relaxed in r²SCAN+rVV10 by our DFT code.", "cubic_cell_side_angstrom": 14.419, "positions_angstrom": {"As": [[5.37, 0.46, 2.43], [12.71, 11.77, 11.99], [7.13, 12.73, 7.54], [4.14, 1.33, 0.37], [6.16, 0.65, 7.55], [6.61, 2.24, 3.57], [10.85, 8.31, 8.7]], "In": [[13.46, 14.25, 12.31], [10.66, 11.77, 10.31], [3.48, 9.75, 7.64], [0.2, 3.69, 10.2], [2.83, 2.09, 7.35], [13.38, 1.1, 8.05], [1.51, 5.96, 13.25], [7.69, 6.68, 9.86], [0.31, 11.26, 10.36], [7.68, 1.7, 14.29], [12.35, 7.93, 6.58], [4.46, 10.62, 12.26], [8.65, 1.84, 9.85], [2.29, 6.12, 2.58], [0.86, 2.43, 0.13]], "Se": [[10.69, 10.62, 8.02], [8.31, 1.69, 6.88], [3.64, 12.22, 0.99], [10.17, 7.68, 4.48], [5.5, 5.42, 10.2], [6.44, 9.45, 3.34], [13.05, 13.48, 3.7], [4.46, 3.2, 3.44], [2.05, 8.06, 6.44], [2.1, 4.96, 4.9], [13.09, 5.65, 5.55], [9.96, 10.76, 3.01], [5.05, 13.16, 11.95], [9.16, 8.2, 11.72], [10.34, 14.31, 9.17], [2.16, 6.27, 9.74], [2.81, 11.76, 9.19], [3.37, 11.05, 4.77], [8.09, 11.65, 10.98], [4.75, 6.55, 1.86], [12.82, 1.17, 0.21], [1.4, 8.56, 2.77], [14.39, 12.16, 1.01], [11.16, 5.46, 13.17], [0.52, 4.98, 1.04], [8.81, 7.44, 7.73], [8.79, 7.68, 1.08], [1.8, 3.52, 12.26], [7.87, 3.55, 1.86], [1.65, 14.37, 12.84], [4.81, 9.0, 10.16], [11.91, 2.04, 6.09], [0.51, 3.23, 7.63], [3.84, 7.08, 13.17], [12.82, 1.77, 10.6], [6.76, 12.69, 5.13], [7.67, 5.14, 13.21], [1.86, 10.56, 12.77], [12.36, 8.71, 1.5], [6.18, 1.29, 9.88], [14.17, 9.07, 9.01], [4.8, 3.69, 7.22], [6.32, 9.72, 13.85], [5.8, 6.36, 5.39], [2.66, 0.76, 9.6], [2.75, 14.25, 6.04], [5.98, 9.63, 7.04], [14.2, 13.06, 7.95], [13.13, 9.95, 5.1], [5.51, 2.63, 13.35], [1.34, 1.19, 2.36], [7.01, 13.74, 0.93], [9.36, 4.39, 5.12], [13.06, 5.71, 9.67], [11.52, 4.57, 2.38], [9.52, 4.34, 9.99], [10.47, 12.97, 5.7], [9.92, 10.95, 13.87], [14.22, 7.73, 12.52], [9.97, 1.06, 3.06], [9.69, 1.89, 12.63]], "Si": [[10.24, 9.49, 1.15], [2.01, 13.64, 8.09], [4.91, 13.61, 14.1], [4.94, 7.75, 3.75], [0.12, 7.28, 10.35], [11.45, 0.36, 4.7], [11.19, 5.63, 4.4], [4.3, 4.65, 5.25], [9.52, 4.16, 12.26], [11.62, 9.29, 3.62], [4.02, 6.99, 10.93], [8.14, 10.17, 12.64], [14.02, 14.31, 1.79], [9.27, 6.72, 13.52], [1.77, 12.45, 14.07], [9.13, 13.97, 7.24], [9.81, 3.33, 3.18], [5.64, 10.68, 5.09], [2.89, 8.79, 4.44]]}}, "density": {"method": "The volume that VASP's r²SCAN+rVV10 gave after the learned potential's quench.", "known_error": "It was about 4% under the measured density in 32 chalcogenide glasses and films.", "g_per_cm3": 4.21}, "thermal_conductivity": {"method": "Calculated by the harmonic theory of Allen and Feldman, in r²SCAN+rVV10 without spin, by our plane-wave PAW DFT code. That relaxed the cell's atoms again at its volume, to 0.003 eV/Å, and found its force constants by perturbation theory, at 300 eV and Γ. They were interpolated to 4×4×4 wavevectors, with the long-ranged forces of the Born charges. A mode's diffusivity sums its couplings to the others by the heat flux, and we gave that sum's delta function a Gaussian's standard deviation of 0.46 meV, which is four spacings of the lower half of the modes. The modes have Bose–Einstein statistics, and the structure is frozen at every temperature. Anharmonicity, the long free paths of sound waves, any electrons' heat and a film's interfaces are left out.", "known_error": "It usually reads low, and it failed its check on changes. For about 35 chalcogenide glasses and films at room temperature, it gave a median of about 0.75 of the measured value, and 0.6 to 1.15 for eight in ten. Most bulk selenides read about 0.7, as did Ge₂Sb₂Te₅, the best-measured film, while one laboratory's films and two Te-rich glasses mostly read high. It followed the changes among bulk Ge–Ga–Se glasses, but among like tellurides it did worse than assuming none. Other temperatures are unchecked, and many such glasses soften or crystallise below 600 K.", "at_300_k_w_per_m_k": 0.156, "along_x_y_and_z_at_300_k_w_per_m_k": [0.14, 0.176, 0.154], "by_temperature_w_per_m_k": {"100 K": 0.136, "150 K": 0.147, "200 K": 0.152, "250 K": 0.155, "300 K": 0.156, "400 K": 0.158, "500 K": 0.159, "600 K": 0.16}}, "dielectric_response": {"method": "Perturbation theory in r²SCAN+rVV10 by our DFT code, on one shifted k-point, with the ions' part from the harmonic modes at Γ. One soft mode can dominate that part in a cell.", "known_error": "These weren't checked against measurements, and defect levels in a quenched cell's gap can inflate them. In 99 chalcogenide cells the electronic constant was a median 6% above that of a method in VASP, and the static one 9%.", "electronic_dielectric_constant": 6.07, "static_dielectric_constant": 10.7, "mean_born_charges_e": {"As": 0.5, "In": 2.72, "Se": -1.44, "Si": 2.31}}, "run_times": ["r²SCAN+rVV10 relaxation, perturbation theory with a field and Allen–Feldman sums in our DFT code (102 atoms): 939 s on 16 vCPUs (AMD EPYC)."]}